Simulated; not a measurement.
{"formula": "Ag2TiV2Se6", "space_group": "C2/m", "property": "Bader charges", "method": {"name": "r²SCAN, with Bader's analysis of the density", "program": "our DFT code", "known_error": "In our tests on over 100 crystals, our DFT code's and VASP's mean charges of an element differed by 0.01 e in the median, and by about 0.3 e at most, in perchlorates, where our DFT code's match a calculation with all the electrons."}, "notes": ["A Bader charge is not an oxidation state: in a salt it's usually smaller, and in an alloy it also counts how the atoms share the space.", "Our own script averages the atoms' charges, and gives any maximum of the density on a bond between two like atoms of a non-metal or metalloid to those atoms.", "Electrons between the atoms, as in an electride, count as an atom's unless the density has a maximum there.", "The remaining notes are on the crystal's structure and ground state.", "Without a U, r²SCAN can turn an insulating sulfide or selenide with moments into a metal, as r²SCAN did GaV₄S₈ in our tests, though most such metals had no gap in HSE06 either.", "r²SCAN can give a metal moments that are too large, or that the real one lacks, and can choose the wrong order."], "caution": "The crystal's structure or ground state is in some doubt; see the notes after the results.", "structure": {"cell": {"a": 6.318, "b": 10.93, "c": 6.697, "beta": 92.8}, "sites": [["Ag", "4g", 0, 0.3282, 0], ["Ti", "2c", 0, 0, 0.5], ["V", "4h", 0, 0.3497, 0.5], ["Se", "4i", 0.317, 0, 0.2665], ["Se", "8j", 0.1707, 0.1675, 0.7149]], "relaxed_in": "r²SCAN", "starting_structure": "a calculated one from the Alexandria database"}, "values": {"mean_charges_e": {"Ag": 0.46, "Ti": 1.71, "V": 1.36, "Se": -0.89}, "mean_basin_volumes_Å3": {"Ag": 19.0, "Ti": 9.8, "V": 10.6, "Se": 27.0}}, "ground_state": {"method": "r²SCAN", "program": "our DFT code", "energy_above_hull_meV_per_atom": 36, "magnetic_order": "ferromagnetic", "kind_of_order_is_decided_in_this_method": false}, "notes_on_the_results": {"notes": ["The remaining notes are on the crystal's structure and ground state.", "The magnetic order is undecided, since the lowest states are too close to rank with confidence."]}, "run_times": {"this_property": ["Our DFT code, r²SCAN single point with Bader charges (11 atoms, 384 k-points, spin-polarised): 50 s on 16 vCPUs (AMD EPYC)."]}}